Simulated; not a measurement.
{"formula": "Be2Sn2AsP3", "space_group": "C2", "property": "elastic stiffness", "method": {"name": "r²SCAN, from the stresses under strains of about 1% with the atoms relaxed, at 0 K", "program": "dft", "known_error": "In our tests of r²SCAN on semiconductors and insulators without moments, the bulk modulus was typically 6% from the measured one (167 crystals), and the shear modulus 4%, mostly too high (57)."}, "notes": ["The constants are the independent ones, in Voigt's notation, with x along a and y in the plane of a and b.", "The first three moduli are a polycrystal's, as Hill's means of Reuss's and Voigt's bounds, and they give the sound speeds and the Debye temperature. The hydrostatic bulk modulus is a single crystal's, in the limit of zero pressure. The minimum conductivity is Cahill's estimate of what vibrations alone would carry in the same solid fully disordered, at high temperature, and isn't the crystal's.", "An elastically stable crystal can still have unstable vibrations.", "The values leave out spin–orbit coupling."], "structure": {"cell": {"a": 12.241, "b": 5.459, "c": 5.459, "beta": 116.31}, "sites": [["Be", "4c", 0.1285, 0, 0.3872], ["Sn", "4c", 0.1259, 0.5118, 0.872], ["As", "2a", 0, 0.2001, 0], ["P", "2b", 0, 0.8081, 0.5], ["P", "4c", 0.2499, 0.2562, 0.7005]], "relaxed_in": "r²SCAN", "starting_structure": "a calculated one from the Open Quantum Materials Database"}, "values": {"bulk_modulus_GPa": 76.1, "shear_modulus_GPa": 52.9, "young_modulus_GPa": 129, "poisson_ratio": 0.22, "elastically_stable": true, "elastic_constants_GPa": {"C11": 144, "C12": 50.3, "C13": 33.3, "C22": 128, "C23": 51.4, "C33": 144, "C44": 66.0, "C55": 48.3, "C66": 65.4, "C15": -12.2, "C25": -0.9, "C35": 12.3, "C46": -1.2}, "density_g_per_cm3": 4.3, "hydrostatic_bulk_modulus_GPa": 76.1, "bulk_modulus_bounds_GPa": [76.1, 76.1], "shear_modulus_bounds_GPa": [51.2, 54.6], "universal_anisotropy_index": 0.34, "bulk_over_shear_modulus": 1.44, "young_moduli_along_x_y_z_GPa": [119, 98.7, 118], "linear_compressibilities_along_x_y_z_per_TPa": [4.45, 4.31, 4.38], "longitudinal_sound_speed_km_per_s": 5.84, "transverse_sound_speed_km_per_s": 3.51, "mean_sound_speed_km_per_s": 3.88, "debye_temperature_K": 422, "minimum_lattice_thermal_conductivity_W_per_m_K": 0.96}, "ground_state": {"method": "r²SCAN", "program": "dft", "energy_above_hull_meV_per_atom": 6, "magnetic_order": "none"}, "notes_on_the_results": {"notes": ["The remaining notes are on the crystal's structure and ground state.", "At its size, the gap in r²SCAN is typically 20 to 40% too narrow, by our tests, and can be under half the real one."]}, "run_times": {"this_property": ["r²SCAN relaxation in a fixed cell for the elastic constants, 8 runs (8 atoms, 135 k-points): from 8 s (4 steps) to 16 s (5 steps) on 16 vCPUs (AMD EPYC), summing to 92 s."]}}